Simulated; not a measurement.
{"formula": "MoS1.485Te0.515", "space_group": "R3m", "property": "random alloy", "of": {"alloy": "Mo(S1-xTex)2", "x": 0.258}, "method": {"name": "r²SCAN+rVV10 on a special quasirandom cell of 99 atoms, at 0 K and without the entropy of mixing; the gap is HSE06's without spin–orbit coupling, self-consistent on one k-point, plus what a dense mesh adds in the end members, and with degenerate band edges averaged", "program": "The DFT code, and icet 4.0 for the arrangement", "known_error": "In our tests on 150 semiconductors to which it gave 1 to 4 eV, HSE06 missed the measured gap by 0.3 eV on average, and was up to about 1 eV too narrow in ionic ones; in 15 alloys, mostly of tetrahedral semiconductors, its bowing was 0.2 eV off on average."}, "notes": ["A point with no name holds a band edge of an end member, and in the alloy may lie on a valley's slope.", "The gap with spin–orbit coupling is HSE06's, less the 0.03 eV that the coupling takes from the end members' gaps in r²SCAN+rVV10, in proportion.", "The distances are means over each shared site's 3 nearest atoms.", "Te is spread evenly over 2 kinds of site, though real atoms may prefer one.", "The formation energy is relative to bcc Mo, orthorhombic S₈ and trigonal Te.", "Coordinates of k are in the reciprocal axes of the conventional cell."], "values": {"band_gap_eV": 1.5, "band_gap_with_spin_orbit_eV": 1.47, "gap_type": "indirect", "valence_top_at": "zone-boundary point k = (0, 0, 1.5)", "conduction_bottom_at": "near k = (0.18, 0.18, 0)", "least_direct_gap_eV": 1.89, "gaps_to_the_conduction_edge_at_other_points_eV": {"near k = (0.33, 0.33, 0)": 1.5, "near k = (0.34, 0.33, 0.5)": 1.52}, "bowing_at_this_x_eV": -0.27, "end_members_gaps_in_this_structure_eV": {"MoS2": 1.42, "MoTe2": 1.29}, "mixing_energy_meV_per_atom": 21.6, "interaction_parameter_eV_per_shared_site": 0.169, "formation_energy_eV_per_atom": -0.792, "density_g_per_cm3": 5.62, "volume_Å3_per_atom": 20.6, "volume_above_vegards_law_percent": 3.8, "mean_nearest_neighbour_distances_Å": {"Mo–S": 2.41, "Mo–Te": 2.71}}, "structure": {"cell": {"a": 3.255, "c": 20.212}, "sites": [["Mo", "3a", 0, 0, 0], [{"S": 0.742, "Te": 0.258}, "3a", 0, 0, 0.2528], [{"S": 0.742, "Te": 0.258}, "3a", 0, 0, 0.4133]], "relaxed_in": "r²SCAN+rVV10", "starting_structure": "one between the relaxed MoS2 and MoTe2, both begun in the structure of MoS2, which is a measured one from the Crystallography Open Database"}, "ground_state": {"method": "r²SCAN+rVV10", "program": "dft", "energy_above_hull_meV_per_atom": 22}, "notes_on_the_results": {"notes": ["The bowing is of the gap from zone-boundary point k = (0, 0, 1.5) to near k = (0.18, 0.18, 0), which is 1.50 eV in MoS2 and 1.29 in MoTe2.", "The structure is the supercell's average, in MoS2's symmetry, and the atoms lie up to 0.41 Å from its sites. A learned potential took the relaxation's first steps, and DFT finished it."]}, "run_times": {"this_property": ["r²SCAN+rVV10 single point, 4 runs (3 atoms): from 3 s (196 k-points, spin-polarised) to 16 s (264 k-points) on 4 vCPUs (AMD EPYC), summing to 32 s.", "r²SCAN+rVV10 relaxation, 4 runs (3 atoms): from 4 s (196 k-points, 8 steps) to 16 s (578 k-points, 6 steps) on 4 vCPUs (AMD EPYC), summing to 36 s.", "r²SCAN+rVV10 relaxation (99 atoms, 2×2×2 k-mesh, 7 steps): 2.9 min on 16 vCPUs (AMD EPYC).", "r²SCAN+rVV10 single point with band energies, 6 runs (3 atoms): from 3 s (196 k-points, bands at 38 k-points) to 16 s (338 k-points, bands at 157 k-points) on 4 vCPUs (AMD EPYC), summing to 40 s.", "r²SCAN+rVV10 single point with band energies (99 atoms, 1 k-point, bands at 13 k-points): 2.3 min on 16 vCPUs (AMD EPYC).", "The learned potential PET-MAD, first guess at the structure, which DFT may not use (3 atoms): 15 s on 4 vCPUs (AMD EPYC).", "The learned potential PET-MAD, relaxations of the shaken end members, with the choice of their supercell (99 atoms): 40 s on 4 vCPUs (AMD EPYC).", "HSE06 single point with band energies, 4 runs (3 atoms, bands at 6 k-points): from 8 s (33 k-points) to 22 s (256 k-points) on 16 vCPUs (AMD EPYC), summing to 60 s.", "icet and the learned potential PET-MAD, search for a special quasirandom structure, and its relaxation to start DFT from (99 atoms): 80 s on 4 vCPUs (AMD EPYC).", "r²SCAN+rVV10+SOC single point with band energies, 2 runs (3 atoms, 33 k-points, bands at 6 k-points): 8 to 13 s each on 4 vCPUs (AMD EPYC).", "HSE06 single point with unfolded bands (99 atoms, 1 k-point, bands at 4 k-points): 27 min on 32 vCPUs (AMD EPYC).", "Together these used 16 vCPU-hours.", "Its runs, timed or not, include those on its pure end members."]}}